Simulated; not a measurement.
{"subject": "Diffusion of one Os adatom on bare GaAs(110)", "series": ["Adatoms on bare GaAs(110), in which the adatom changes", "Os adatoms on bare faces of compounds and semiconductors, in which the substrate changes"], "substrate": "The cell has Ga₃₀As₃₀ and one adatom, in 11.98 × 11.30 Å at 90°, and is 24.0 Å high. The slab was cut from the bulk crystal, with 5 atomic layers and a bare, relaxed back. The lowest 2 are held. Its lattice constants are r²SCAN+rVV10's. The clean slab was relaxed in each semilocal method, also from one random shake, which found nothing lower by over 0.02 eV.", "method": {"r²SCAN+rVV10": "Plane-wave PAW in the DFT code, with a cutoff of 570 eV (the middle of a smooth one), 2 × 2 k-points shifted off Γ, Gaussian smearing of 0.01 eV extrapolated to zero, and a dipole correction. Spin is collinear, with a free moment. Each site and saddle is converged to 0.03 eV/Å on DFT's own forces, and each saddle's DFT curvature along its path is negative or nearly zero, unless a doubt says otherwise. Forces had an SCF tolerance of 1e-6 eV an atom, which is looser than the default. Each energy had the default, and the program's search for lower electronic states.", "rev-vdW-DF2": "Converged in the same way in the same cell, with a cutoff of 420 eV. r²SCAN+rVV10's points didn't give its barriers, so it had a search of its own, from those paths.", "PBEsol": "Converged in the same way in the same cell, with a cutoff of 420 eV. r²SCAN+rVV10's points didn't give its barriers, so it had a search of its own, from those paths.", "HSE06+D3(BJ)": "Single points on r²SCAN+rVV10's structures, at 420 eV, with the search for lower electronic states. D3 has its published weights, under which its coefficients can jump along a path, so the barriers are HSE06's without it. Only each route's highest saddle was repeated.", "search": "The learned potential PET-MAD-S v1.6.0, corrected to this case's 180 r²SCAN+rVV10 points, proposed the structures. From 16 unlike places it found 2 sites and traced 3 paths between sites. Exchange with the surface's atoms isn't covered. Every energy here is DFT's, but which sites a saddle joins, and the stability of each point in other directions, rest on that corrected potential. Further rounds let routes stop at minima beneath the surface that lie above the lowest site, but DFT converged no lower route, so the sites and routes are the earlier rounds'.", "left_out": "The energies have no zero-point or thermal part, and no spin–orbit coupling. The cell is neutral, and the surface has no defects but those named."}, "known_errors": ["Against 87 measured barriers on flat faces, mostly of metals, r²SCAN+rVV10's median error is 26% (0.08 eV), more often too high than too low, which misses our mark of 20%. Between cases that share an adatom or a substrate and differ by over 0.1 eV, it has the right order in 169 of 186 pairs, with a mean error of 47% of the mean difference. The measurements have errors too, and those of different laboratories sometimes differ severalfold. Only 9 of them aren't on metals (Ge(001), Si(001), TiO2(110), graphene), and there the median error is 31% (0.09 eV), or 26% in PBEsol.", "Against 26 measured adsorption energies of metal atoms, nearly all on metals, r²SCAN+rVV10's median error is 26% (0.53 eV; always guessing the measured median gives 15%), and it binds too strongly in 21. That misses our mark of 10%.", "A harder search from other starts, begun on another potential, was made for 19 random cases of this sort (4 slower ones, on the less symmetric faces above all, had not ended, and may do worse). It changed 1 of 18 barriers by over 0.03 eV (+0.12 eV), and 3 more had a value in only one of the searches. Rearranged structures are only met by chance, and it met one over 0.1 eV below the usual search's lowest in 4 of those cases. In one its lowest site was 0.1 eV (3%) lower.", "Thicker or wider slabs of this sort weren't tried with an adatom."], "meanings": "An adsorption energy is from the clean slab and the free atom, and is negative where the atom binds. A barrier for hopping is the highest saddle on the lowest route that was found from the adatom's lowest site to a copy of it, less that site's energy. A structure counts as rearranged, and not as a site, if an atom of the slab has left its place, or if the adatom lies over 2 Å below where it would touch the slab from above (by covalent radii).", "doubts": ["Some of these results are doubtful; see the notes after them."], "energies_eV": {"barrier for hopping, in the easiest direction": {"rev-vdW-DF2": 0.798}, "adsorption energy": {"r²SCAN+rVV10": -3.496, "rev-vdW-DF2": -4.044, "PBEsol": -4.501, "HSE06+D3(BJ)": -3.159}, "adsorption energy in the rearranged structure": {"r²SCAN+rVV10": -5.525}}, "not_found": ["PBEsol has no barrier for hopping in the easiest direction, as the paths that were tried lead down into a rearranged structure.", "The barrier for hopping in the easiest direction isn't given in r²SCAN+rVV10 and HSE06, as r²SCAN+rVV10's lowest route runs below the site from which it starts, by 0.24 eV on the corrected potential, so the atom may be trapped on the way. That route's top lies 0.88 and 0.77 eV above the site.", "r²SCAN+rVV10 has no barrier for hopping in any other direction, as the paths that were tried lead down into a rearranged structure.", "rev-vdW-DF2 has no barrier for hopping in any other direction, as the paths that were tried lead down into a rearranged structure."], "agreement_between_methods": ["The adsorption energy spans 1.342 eV among these 4 methods, or 35% of their mean size.", "They agree on the sign of each energy that more than one of them gives."], "sites_and_saddles_in_r²SCAN+rVV10": {"lowest site": {"nearest_neighbours_A": "1 Ga at 2.23, 2 As at 2.33", "height_over_the_clean_slab's_outermost_atom_A": 0.97, "most_displaced_atom_of_the_slab": "Ga, by 1.08 Å, with its neighbours 1 Os at 2.23, 1 As at 2.33 Å", "adatom's_Bader_charge_e": -0.31, "adatom's_Hirshfeld_moment_muB": 0.0, "highest_filled_and_lowest_empty_level_at_the_sampled_k_points_from_the_vacuum_eV": {"r²SCAN+rVV10": [-4.86, -3.95], "HSE06+D3(BJ)": [-5.06, -3.72]}, "atoms_around_the_adatom_A": "Os 0.00 0.00 0.00; Ga 0.00 -1.80 -1.31; As 2.04 0.71 -0.87; As -2.04 0.71 -0.87; Ga -2.00 1.67 -3.13; Ga 2.00 1.67 -3.13"}, "saddle of the hop in the easiest direction, whose barrier isn't given": {"energy_over_the_lowest_site_eV": 0.877, "nearest_neighbours_A": "1 As at 2.31, 1 Ga at 2.32", "height_over_the_clean_slab's_outermost_atom_A": 1.25, "most_displaced_atom_of_the_slab": "As, by 0.70 Å", "adatom's_Bader_charge_e": -0.23, "adatom's_Hirshfeld_moment_muB": 1.88, "cell's_moment_muB": 2.0, "highest_filled_and_lowest_empty_level_at_the_sampled_k_points_from_the_vacuum_eV": {"r²SCAN+rVV10": [-4.93, -3.77], "HSE06+D3(BJ)": [-5.12, -3.51]}, "adatom's_rough_share_of_the_motion_along_the_path": 0.82, "atoms_around_the_adatom_A": "Os 0.00 0.00 0.00; As 1.48 1.38 -1.11; Ga -1.23 -0.87 -1.76; As -2.90 0.82 -1.21; Ga 3.11 -0.30 -1.80; Ga 1.09 2.09 -3.44"}, "rearranged structure": {"energy_over_the_lowest_site_eV": -2.029, "place": "beneath the surface", "nearest_neighbours_A": "1 As at 2.25, 1 Ga at 2.50, 1 As at 2.51, 1 Ga at 2.54, 1 As at 2.56", "height_over_the_clean_slab's_outermost_atom_A": -1.52, "most_displaced_atom_of_the_slab": "Ga, by 3.54 Å, with its neighbours 1 As at 2.59, 1 Ga at 2.59, 1 As at 2.61, 1 As at 2.75, 1 Os at 3.18 Å", "adatom's_Bader_charge_e": -0.27, "adatom's_Hirshfeld_moment_muB": 0.0, "highest_filled_and_lowest_empty_level_at_the_sampled_k_points_from_the_vacuum_eV": {"r²SCAN+rVV10": [-5.27, -4.4]}, "atoms_around_the_adatom_A": "Os 0.00 0.00 0.00; As -0.03 -0.04 2.25; Ga -1.73 -1.78 0.30; As -1.79 1.57 -0.78; Ga 1.90 -1.64 0.41; As 1.87 1.58 -0.74; As 0.04 -0.98 -2.57; Ga -2.34 1.07 1.87; Ga -3.95 0.35 -0.84; Ga 2.00 3.47 0.76; Ga 4.02 0.40 -0.71; Ga -1.99 3.48 0.96; Ga -1.88 -2.48 -2.76; As -3.84 -0.98 1.28; Ga 1.97 -2.49 -2.73"}}, "in_the_other_searches": {"rev-vdW-DF2": {"lowest site": {"nearest_neighbours_A": "1 Ga at 2.25, 2 As at 2.34", "size_of_the_adatom's_moment_muB": 0.0}, "saddle of the easiest hop": {"nearest_neighbours_A": "1 Ga at 2.26, 1 As at 2.27, 1 As at 2.52", "size_of_the_adatom's_moment_muB": 0.0}}, "PBEsol": {"lowest site": {"nearest_neighbours_A": "1 Ga at 2.24, 2 As at 2.31", "size_of_the_adatom's_moment_muB": 0.0}}}, "clean_surface": {"band_edges_on_a_Γ_centred_2x2_mesh_from_the_vacuum_eV": {"r²SCAN+rVV10": [-5.17, -4.16], "HSE06+D3(BJ)": [-5.33, -4.0]}, "the_same_at_the_k_points_of_the_adatom's_runs,_which_can_miss_the_edges": {"r²SCAN+rVV10": [-5.54, -3.85], "HSE06+D3(BJ)": [-5.7, -3.67]}}, "free_atom": {"moment_muB": {"r²SCAN+rVV10": 4.0, "rev-vdW-DF2": 4.0, "PBEsol": 4.0, "HSE06+D3(BJ)": 4.0}}, "notes_on_the_results": {"doubts": ["r²SCAN+rVV10 converged on a lower minimum than the one given, which the search's last paths don't include, so it may have missed a lower site.", "The search met a structure in which the atom has gone beneath the surface, or displaced or reacted with its atoms, and which is 2.03 eV lower in r²SCAN+rVV10, 1.82 eV lower in rev-vdW-DF2 and 1.80 eV lower in PBEsol. So any barriers are those of a metastable adatom, and the barrier to that structure, which wasn't calculated, may be lower.", "In r²SCAN+rVV10 and rev-vdW-DF2 a path between sites that is lower than the hop leads down into a rearranged structure, on the corrected potential. It wasn't counted as a hop, so the atom may well sink or react before it hops, and no rates are given.", "In r²SCAN+rVV10 and HSE06+D3(BJ) the spin differs between a site and its saddle. The barrier assumes that it changes freely, and a crossing of the two states elsewhere on the path could lie higher."]}, "run_times": ["r²SCAN+rVV10 relaxation of a clean slab (60 atoms): 88 s on 16 vCPUs (AMD EPYC).", "search for sites and paths on the learned potential PET-MAD-S v1.6.0 (61 atoms): 306 s on 8 vCPUs (Intel Xeon).", "r²SCAN+rVV10 single points that steer the search in the DFT code, 22 runs (61 atoms): 14 to 35 s each on one H100.", "search for sites and paths on the learned potential PET-MAD-S v1.6.0, corrected to the DFT points so far, 20 runs (61 atoms): 189 to 6,825 s each on 8 vCPUs (AMD EPYC, Intel Xeon).", "r²SCAN+rVV10 points that settle a minimum, and its search for lower states, in the DFT code, 10 runs (61 atoms): 39 to 134 s each on one H100.", "r²SCAN+rVV10 points that settle a saddle, and its search for lower states, in the DFT code, 11 runs (61 atoms): 42 to 177 s each on one H100.", "search for sites and paths on the learned potential PET-MAD-S v1.6.0, corrected to the DFT points so far (61 atoms): 528 s on 16 vCPUs (Intel Xeon).", "r²SCAN+rVV10 single point of a clean slab, with the search for lower states, in the DFT code (60 atoms): 242 s on 16 vCPUs (Intel Xeon).", "r²SCAN+rVV10 states of a free atom in the DFT code (1 atoms): 363 s on 8 vCPUs (AMD EPYC).", "r²SCAN+rVV10 single point of a clean slab, for its band edges, in the DFT code (60 atoms): 7 s on one H200.", "r²SCAN+rVV10 single points for the adatom's vibrations in the DFT code, 2 runs (61 atoms): 30 to 32 s each on one H100.", "rev-vdW-DF2 relaxation of a clean slab, 2 runs (60 atoms): 38 to 86 s each on 16 vCPUs (AMD EPYC, Intel Xeon).", "rev-vdW-DF2 single point of a clean slab, with the search for lower states, in the DFT code (60 atoms): 60 s on 16 vCPUs (AMD EPYC).", "rev-vdW-DF2 states of a free atom in the DFT code (1 atoms): 43 s on 8 vCPUs (AMD EPYC).", "rev-vdW-DF2 points that settle a minimum, and its search for lower states, in the DFT code, 5 runs (61 atoms): 30 to 67 s each on one H100.", "rev-vdW-DF2 points that settle a saddle, and its search for lower states, in the DFT code, 3 runs (61 atoms): 37 to 78 s each on one H100.", "rev-vdW-DF2 single points that steer the search in the DFT code, 10 runs (61 atoms): 14 to 34 s each on one H100.", "PBEsol relaxation of a clean slab, 2 runs (60 atoms): 19 to 67 s each on 16 vCPUs (AMD EPYC, Intel Xeon).", "PBEsol single point of a clean slab, with the search for lower states, in the DFT code (60 atoms): 86 s on 16 vCPUs (Intel Xeon).", "PBEsol states of a free atom in the DFT code (1 atoms): 23 s on 8 vCPUs (AMD EPYC).", "PBEsol points that settle a minimum, and its search for lower states, in the DFT code, 3 runs (61 atoms): 25 to 54 s each on one H100.", "PBEsol points that settle a saddle, and its search for lower states, in the DFT code, 6 runs (61 atoms): 46 to 126 s each on one H100.", "PBEsol single points that steer the search in the DFT code, 8 runs (61 atoms): 14 to 29 s each on one H100.", "HSE06+D3(BJ) single point of a clean slab, with the search for lower states, in the DFT code (60 atoms): 33 s on one H200.", "HSE06+D3(BJ) states of a free atom in the DFT code (1 atoms): 183 s on 8 vCPUs (Intel Xeon).", "HSE06+D3(BJ) single point of a clean slab, for its band edges, in the DFT code (60 atoms): 12 s on one H200.", "HSE06+D3(BJ) single points, with the search for lower states, in the DFT code (61 atoms): 84 s on one H100."]}